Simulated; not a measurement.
{"formula": "Rb4N2Cl3", "space_group": "C2/c", "property": "magnetic ground state among collinear orders", "method": {"name": "r²SCAN+rVV10", "program": "dft", "known_error": "On insulators without a U in our tests, it told rightly whether a magnet has a net moment or is an antiferromagnet in 124 of 135, missed measured ordered moments by 0.4 μB on average, and gave an order to 9 of 22 that really have none. Its competing phases and elements may have used any of our builds. Put on one zero, their energies agreed within 0.13 meV per atom in nine of ten, but about one magnetic run in fifty ended in another state."}, "notes": ["The moments are spins alone, and a site's is that within a sphere whose radius is about 0.4 of its atom's shortest bond."], "caution": "Some of these results are doubtful; see the notes after them.", "structure": {"cell": {"a": 14.93, "b": 8.84, "c": 8.523, "beta": 93.58}, "sites": [["Rb", "8f", 0.0487, 0.2237, 0.011], ["Rb", "8f", 0.2168, 0.4409, 0.3469], ["N", "8f", 0.2476, 0.2767, 0.0624], ["Cl", "4e", 0, 0.5126, 0.25], ["Cl", "8f", 0.1317, 0.0973, 0.3632]], "relaxed_in": "r²SCAN+rVV10", "starting_structure": "a calculated one from the Alexandria database"}, "values": {"magnetic_order": "ferromagnetic", "kind_of_order_is_decided_in_this_method": false, "net_moment_μB_per_formula_unit": 1.0, "magnetisation_T": 0.042, "site_moments_μB": {"N": 0.15}, "list_of_orders": [{"order": "parallel spins", "energy_meV_per_magnetic_atom": 0}, {"order": "no moments", "energy_meV_per_magnetic_atom": 191}]}, "ground_state": {"method": "r²SCAN+rVV10", "program": "dft", "energy_above_hull_meV_per_atom": 55}, "notes_on_the_results": {"notes": ["By their coarse meshes of k-points, the list's energies can be several meV off.", "The magnetic order is undecided, since a rougher run with opposed spins, which are slight within the atomic spheres, ended near or below parallel spins and wasn't followed up. The values are for the lowest of the other states.", "No state is clearly lower than this one, of those found from five collinear starts. The list's distances and energies, per N, are from rougher runs with fewer k-points, on the structure relaxed from parallel spins. With the two compared states relaxed and with the full k-points, the best other state lies 187 meV per N higher. Most of the moment lies outside the spheres of the atoms that count as magnetic, so these energies aren't couplings between those atoms' spins. In the list, the state at +191 is a metal. One rougher run, whose opposed spins are slight within the atomic spheres, ended 0.1 meV per N below parallel spins, and isn't counted among the other states. So parallel spins may lead by less or not at all.", "Where a spin is spread over several atoms, as here, the gap in r²SCAN+rVV10 was typically about half of HSE06's in our tests."]}}